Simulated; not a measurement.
{"formula": "ScInS3", "space_group": "P2_1/m", "property": "infrared spectrum", "method": {"name": "r²SCAN+rVV10, from the harmonic vibrations at Γ and the Born charges, with the response to a field in r²SCAN", "program": "dft", "known_error": "In our tests of r²SCAN on 200 measured infrared and Raman lines of 41 crystals, half of the frequencies were within 1.6% and nine in ten within 7%, soft ones worst, but no intensity was compared with a measurement."}, "notes": ["By symmetry, the optical modes are 10Ag + 5Bg, seen in Raman spectra alone; and 4Au + 8Bu, seen in infrared spectra alone.", "Only a few kinds of bond are examined in naming a mode's motion, so it may also stretch others.", "The lines are at their harmonic, transverse frequencies. Stability away from Γ wasn't calculated. Intensities are areas, averaged over directions and for a mole of the formula as it's written. A relative one has the largest as 100, and is null where symmetry forbids the line. Brackets give the direction of the field that is absorbed. Only the main shares of the kinetic energy are given.", "The remaining notes are on the crystal's structure and ground state.", "The gap in r²SCAN+rVV10 is typically 20 to 30% too narrow, by our tests."], "caution": "The crystal's structure or ground state is in some doubt; see the notes after the results.", "values": {"infrared_active_lines": 12, "strongest_line_cm-1": 246, "its_intensity_km_per_mol": 763, "total_intensity_km_per_mol": 2708, "highest_polar_longitudinal_frequency_cm-1": 416, "lines": [{"frequency_cm-1": 28, "symmetry": "Ag", "relative_intensity": null, "raman_active": true, "kinetic_energy": "In 60%, S 35%"}, {"frequency_cm-1": 56, "symmetry": "Bg", "relative_intensity": null, "raman_active": true, "kinetic_energy": "In 76%, S 21%"}, {"frequency_cm-1": 65, "symmetry": "Ag", "relative_intensity": null, "raman_active": true, "kinetic_energy": "In 84%"}, {"frequency_cm-1": 70, "symmetry": "Bu (⊥ b)", "relative_intensity": 16, "raman_active": false, "kinetic_energy": "S 46%, In 42%"}, {"frequency_cm-1": 76, "symmetry": "Au (∥ b)", "relative_intensity": 0, "raman_active": false, "kinetic_energy": "In 38%, S 35%, Sc 27%"}, {"frequency_cm-1": 96, "symmetry": "Bg", "relative_intensity": null, "raman_active": true, "kinetic_energy": "Sc 46%, S 45%"}, {"frequency_cm-1": 113, "symmetry": "Ag", "relative_intensity": null, "raman_active": true, "kinetic_energy": "S 78%, Sc 20%"}, {"frequency_cm-1": 135, "symmetry": "Bu (⊥ b)", "relative_intensity": 15, "raman_active": false, "kinetic_energy": "S 64%, In 22%"}, {"frequency_cm-1": 171, "symmetry": "Ag", "relative_intensity": null, "raman_active": true, "kinetic_energy": "Sc 70%, S 28%"}, {"frequency_cm-1": 184, "symmetry": "Bu (⊥ b)", "relative_intensity": 0, "raman_active": false, "kinetic_energy": "S 85%"}, {"frequency_cm-1": 186, "symmetry": "Bg", "relative_intensity": null, "raman_active": true, "kinetic_energy": "S 95%", "motion": "stretches Sc–S"}, {"frequency_cm-1": 187, "symmetry": "Au (∥ b)", "relative_intensity": 21, "raman_active": false, "kinetic_energy": "S 87%", "motion": "stretches Sc–S"}, {"frequency_cm-1": 187, "symmetry": "Ag", "relative_intensity": null, "raman_active": true, "kinetic_energy": "S 79%"}, {"frequency_cm-1": 224, "symmetry": "Bu (⊥ b)", "relative_intensity": 41, "raman_active": false, "kinetic_energy": "S 53%, Sc 43%", "motion": "stretches Sc–S"}, {"frequency_cm-1": 246, "symmetry": "Au (∥ b)", "relative_intensity": 100, "raman_active": false, "kinetic_energy": "S 57%, Sc 42%", "motion": "stretches Sc–S"}, {"frequency_cm-1": 251, "symmetry": "Bg", "relative_intensity": null, "raman_active": true, "kinetic_energy": "S 55%, Sc 44%", "motion": "stretches Sc–S"}, {"frequency_cm-1": 254, "symmetry": "Ag", "relative_intensity": null, "raman_active": true, "kinetic_energy": "S 76%, Sc 24%", "motion": "stretches Sc–S"}, {"frequency_cm-1": 279, "symmetry": "Bu (⊥ b)", "relative_intensity": 42, "raman_active": false, "kinetic_energy": "S 61%, Sc 34%", "motion": "stretches Sc–S"}, {"frequency_cm-1": 287, "symmetry": "Ag", "relative_intensity": null, "raman_active": true, "kinetic_energy": "S 72%, In 19%", "motion": "stretches In–S"}, {"frequency_cm-1": 302, "symmetry": "Bu (⊥ b)", "relative_intensity": 7, "raman_active": false, "kinetic_energy": "S 49%, Sc 32%, In 19%"}, {"frequency_cm-1": 305, "symmetry": "Ag", "relative_intensity": null, "raman_active": true, "kinetic_energy": "S 47%, Sc 45%", "motion": "stretches Sc–S"}, {"frequency_cm-1": 309, "symmetry": "Au (∥ b)", "relative_intensity": 19, "raman_active": false, "kinetic_energy": "S 83%, In 16%", "motion": "stretches In–S"}, {"frequency_cm-1": 316, "symmetry": "Bg", "relative_intensity": null, "raman_active": true, "kinetic_energy": "S 85%", "motion": "stretches In–S"}, {"frequency_cm-1": 330, "symmetry": "Ag", "relative_intensity": null, "raman_active": true, "kinetic_energy": "S 92%", "motion": "stretches In–S and Sc–S"}, {"frequency_cm-1": 348, "symmetry": "Bu (⊥ b)", "relative_intensity": 47, "raman_active": false, "kinetic_energy": "S 79%, Sc 20%", "motion": "stretches Sc–S and In–S"}, {"frequency_cm-1": 375, "symmetry": "Bu (⊥ b)", "relative_intensity": 46, "raman_active": false, "kinetic_energy": "S 88%", "motion": "stretches In–S"}, {"frequency_cm-1": 385, "symmetry": "Ag", "relative_intensity": null, "raman_active": true, "kinetic_energy": "S 83%", "motion": "stretches In–S and Sc–S"}]}, "structure": {"cell": {"a": 6.499, "b": 3.853, "c": 9.941, "beta": 99.94}, "sites": [["Sc", "2e", 0.0118, 0.25, 0.1623], ["In", "2e", 0.5109, 0.25, 0.702], ["S", "2e", 0.1509, 0.25, 0.7251], ["S", "2e", 0.3126, 0.25, 0.3809], ["S", "2e", 0.7738, 0.25, 0.9316]], "relaxed_in": "r²SCAN+rVV10", "starting_structure": "a calculated one from the Alexandria database"}, "ground_state": {"method": "r²SCAN+rVV10", "program": "dft", "energy_above_hull_meV_per_atom": 77, "magnetic_order": "none"}, "notes_on_the_results": {"notes": ["The Born charges, as means over directions and each element's atoms, are 3.62 for Sc, 3.18 for In and −2.27 for S. A line's dipole needn't follow from the mean Born charges, since their principal values run from 2.91 to 4.52 for Sc and from −3.24 to −0.94 for S.", "The remaining notes are on the crystal's structure and ground state.", "Another structure of this formula, one from Alexandria in space group Cmc2_1, lies 24 meV per atom below the crystal."]}, "run_times": {"this_property": ["r²SCAN+rVV10 finite-difference Γ-point phonons with their ground state (10 atoms, 60 k-points): 52 s on 16 vCPUs (AMD EPYC).", "r²SCAN DFPT permittivity and Born charges with their ground state (10 atoms, 60 k-points, further k-points of its own for the field's response): 26 s on 16 vCPUs (AMD EPYC).", "Together these used 21 vCPU-minutes."]}}